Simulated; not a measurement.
{"formula": "Mg5Ag4Ga", "space_group": "P4/mmm", "property": "Bader charges", "method": {"name": "r²SCAN, with Bader's analysis of the density", "program": "our DFT code", "known_error": "In our tests on over 100 crystals, our DFT code's and VASP's mean charges of an element differed by 0.01 e in the median, and by about 0.3 e at most, in perchlorates, where our DFT code's match a calculation with all the electrons."}, "notes": ["A Bader charge is not an oxidation state: in a salt it's usually smaller, and in an alloy it also counts how the atoms share the space.", "Our own script averages the atoms' charges, and gives any maximum of the density on a bond between two like atoms of a non-metal or metalloid to those atoms.", "Electrons between the atoms, as in an electride, count as an atom's unless the density has a maximum there."], "values": {"mean_charges_e": {"Mg": 1.55, "Ag": -1.56, "Ga": -1.52}, "mean_basin_volumes_Å3": {"Mg": 6.3, "Ag": 29.9, "Ga": 30.1}}, "structure": {"cell": {"a": 3.325, "c": 16.396}, "sites": [["Mg", "1a", 0, 0, 0], ["Mg", "2g", 0, 0, 0.1992], ["Mg", "2g", 0, 0, 0.3985], ["Ag", "2h", 0.5, 0.5, 0.0997], ["Ag", "2h", 0.5, 0.5, 0.2993], ["Ga", "1d", 0.5, 0.5, 0.5]], "relaxed_in": "r²SCAN", "starting_structure": "a calculated one from the Alexandria database"}, "ground_state": {"method": "r²SCAN", "program": "our DFT code", "energy_above_hull_meV_per_atom": 10, "magnetic_order": "none"}, "run_times": {"this_property": ["Our DFT code, r²SCAN single point with Bader charges (10 atoms, 484 k-points): 22 s on 4 vCPUs (AMD EPYC)."]}}